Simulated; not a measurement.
{"formula": "CuZnNiF6", "space_group": "P4_2nm", "property": "effective masses", "method": {"name": "r²SCAN+U without spin–orbit coupling or phonons, as the bare bands' conductivity masses, averaged over each edge's carriers at 300 K", "program": "The DFT code and BoltzTraP2 26.3.1"}, "notes": ["A carrier's mass is the harmonic mean over directions.", "The distance to the next band is the least at one k-point, among the states within 0.1 eV of the edge.", "A density-of-states mass is that of one band with both spins which would hold as many carriers.", "The moments are held in their order, which a real crystal may have lost at 300 K. Another order, even of nearly the same energy, can halve or double a heavy mass.", "Values are capped at 50 mₑ. A heavier mass is only rough, and the interpolation's noise can make it far too light.", "These masses can depend strongly on the U, and with the same U two codes differed by a quarter in one of our tests. Real carriers in such a crystal may hop as small polarons, which are left out.", "Coordinates of k are in the reciprocal axes of the conventional cell.", "The remaining notes are on the crystal's structure and ground state.", "r²SCAN+U can choose the wrong magnetic order, or give one to a crystal that really has none."], "caution": "Some of these results are doubtful; see the notes after them.", "values": {"electron_mass_mₑ": 4.0, "electron_masses_by_direction_mₑ": {"in the ab plane": 2.6, "along c": "over 50"}, "electron_density_of_states_mass_mₑ": 6.4, "effective_density_of_conduction_states_at_300_K_per_cm3": 4e+20, "conduction_bottom_at": "A", "distance_to_the_next_conduction_band_of_its_spin_eV": 0.0, "distance_to_the_conduction_bottom_of_the_other_spin_eV": 2.56, "hole_mass_mₑ": "over 50", "hole_masses_by_direction_mₑ": {"in the ab plane": "over 50", "along c": 47}, "hole_density_of_states_mass_mₑ": 25, "effective_density_of_valence_states_at_300_K_per_cm3": 3.1e+21, "valence_top_at": "near k = (0.36, 0, 0)", "distance_to_the_next_valence_band_of_its_spin_eV": 0.0, "distance_to_the_valence_top_of_the_other_spin_eV": 0.7}, "structure": {"cell": {"a": 4.611, "c": 9.516}, "sites": [["Cu", "2a", 0, 0, 0], ["Zn", "2a", 0, 0, 0.3319], ["Ni", "2a", 0, 0, 0.6667], ["F", "4c", 0.1979, 0.1979, 0.829], ["F", "4c", 0.2048, 0.2048, 0.5016], ["F", "4c", 0.1999, 0.1999, 0.1683]], "relaxed_in": "r²SCAN+U (U = 2.4 eV on Ni)", "starting_structure": "a calculated one from the Alexandria database"}, "ground_state": {"method": "r²SCAN+U", "program": "dft", "energy_above_hull_meV_per_atom": 21, "magnetic_order": "ferrimagnetic", "kind_of_order_is_decided_in_this_method": false}, "notes_on_the_results": {"notes": ["Electrons, whose edge lies at A: 2.65 mₑ in the ab plane and over 410 along c, with a harmonic mean of 3.96. Their density-of-states mass, that of one band with both spins which would hold as many carriers as all their valleys do, is 6.38 mₑ. Two bands of one spin meet at the edge. The other spin's edge lies about 2.56 eV higher.", "Holes, whose edge lies at a point near k = (0.36, 0, 0): 110 mₑ in the ab plane and 46.9 along c, with a harmonic mean of 75. Their density-of-states mass, that of one band with both spins which would hold as many carriers as all their valleys do, is 24.8 mₑ. At the edge's own wavevector, the next band of its spin lies 0.04 eV lower. Among the states within 0.1 eV of the edge, that vertical distance falls to zero. The other spin's edge lies about 0.70 eV lower.", "The gap of these bands, 0.90 eV, is well under HSE06's, 4.07, but HSE06 can overstate the gaps of such compounds, so either may be the nearer.", "The remaining notes are on the crystal's structure and ground state.", "The magnetic order is undecided, since the lowest states are too close to rank with confidence.", "The crystal has moments on Cu, which has no U, and in our tests on such compounds the gap in r²SCAN+U was typically a third of HSE06's."], "on_the_method": {"known_error": "We have no test on magnets or on bands as narrow as its electrons' and holes', whose masses depend strongly on the functional and the U, and whose real carriers often hop as small polarons."}}, "run_times": {"this_property": ["r²SCAN+U single point with band energies, 5 runs (18 atoms, 192 k-points, spin-polarised): from 21 s (bands at 40 k-points) to 71 s (bands at 320 k-points) on 16 vCPUs (AMD EPYC), summing to 4.3 min.", "r²SCAN+U single point with band energies (18 atoms, 192 k-points, bands at 1 k-point, spin-polarised): 62 s on 4 vCPUs (AMD EPYC).", "BoltzTraP2, band interpolation and Boltzmann transport (18 atoms, 4 bands, 309 irreducible k-points): 4 s on 4 vCPUs (AMD EPYC).", "Together these used 73 vCPU-minutes."]}}